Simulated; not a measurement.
{"formula": "SrY(BO3)2", "space_group": "R-3", "property": "optical response and colour of a metal", "method": {"name": "r²SCAN", "program": "dft", "known_error": "In our tests on 21 metals, its reflectance near 633 nm missed the measured one by 4 percentage points in the median, but by 19 to 28 in copper, TiN and AuAl₂, and in an earlier test by 38 in VN."}, "notes": ["The spectrum is that of independent particles, without local fields or spin–orbit coupling. The free electrons' damping isn't calculated, but taken as 0.1 eV. The transitions between bands are smeared by 0.1 eV, and their lifetimes, which would smooth peaks and dips, are left out.", "A reflectance is a flat surface's at normal incidence, and the colour is that of its mirror reflection in daylight. They and ε are means over polarisations. The film is free-standing and has that mean ε, and the sunlight is AM1.5G. The sphere is far smaller than the wavelength, and a value for a range is a mean over photon energy. The dip is the lowest clear local minimum from 390 to 750 nm, and its place is only rough.", "These are the figures of the magnetic order that is given, and can change much with that order. The plasma energy and colour can be far off if the moments are false.", "The lowest plasmon is taken as the first energy at which ε₁ rises through zero with an ε₂ under 2, or under 5 if that zero is sharp. The strongest peak of energy loss can lie far higher.", "The remaining notes are on the crystal's structure and ground state.", "r²SCAN can give a metal moments that are too large, or that the real one lacks, and can choose the wrong order."], "caution": "The crystal's structure or ground state is in some doubt; see the notes after the results.", "structure": {"cell": {"a": 5.124, "c": 17.568}, "sites": [["Sr", "3a", 0, 0, 0], ["Y", "3b", 0, 0, 0.5], ["B", "6c", 0, 0, 0.244], ["O", "18f", 0.0295, 0.2804, 0.2445]], "relaxed_in": "r²SCAN", "starting_structure": "a calculated one from the Alexandria database"}, "values": {"unscreened_plasma_energy_of_free_electrons_eV": 1.0, "least_unscreened_plasma_energy_over_polarisations_eV": 0.57, "polarisation_of_plasmon_and_onset": "across c", "lowest_plasmon_eV": 0.61, "interband_onset_eV": null, "width_of_clear_window_above_plasmon_eV": 0.18, "reflectance_percent": {"450 nm": 4, "550 nm": 2, "633 nm": 5, "650 nm": 5}, "permittivity_at_633_nm": {"ε1": 1.5, "ε2": 1.0}, "dip_in_reflectance": {"wavelength_nm": 540, "reflectance_percent": 2}, "interband_ε2": {"0.5 eV": 0.09, "0.75 eV": 0.5, "1 eV": 2.6, "1.25 eV": 3.6, "1.5 eV": 2.7, "2 eV": 0.99, "3 eV": 0.0, "5 eV": 0.11}, "colour_CIELAB": {"L*": 20, "a*": 17, "b*": -6, "C*": 18}, "sunlight_absorbed_by_an_opaque_piece_percent": 89, "daylight_through_a_10_nm_film_percent": 95, "width_of_hyperbolic_range_eV": 0.03, "absorption_of_a_small_sphere_in_water_um2_per_um3": {"400 to 700 nm": 3.0, "700 to 1350 nm": 11}, "mean_interband_ε2_from_800_to_2500_nm": 2.1}, "ground_state": {"method": "r²SCAN", "program": "dft", "energy_above_hull_meV_per_atom": 117, "magnetic_order": "ferromagnetic", "kind_of_order_is_decided_in_this_method": false}, "notes_on_the_results": {"notes": ["The free electrons' plasma energy is 1.00 eV (1.2 across c and 0.6 along c). The plasmon is given for light polarised across c, where the crystal conducts best. With the transitions between bands, the lowest plasmon lies at 0.61 eV, where that polarisation's ε₁ rises through zero and ε₂, with the free electrons' part, is 0.67. By axis, the lowest plasmons are: 0.61 eV across c and 0.53 eV along c.", "Up to 8 eV, the mean ε₂ of the transitions between bands has local peaks of 3.6 at 1.3 eV and 0.70 at 4.4 eV. For light polarised across c, the ε₂ of the transitions between bands is already over 1 at 0.3 eV, the lowest energy that is looked at, so no onset is given. But it falls under 1 higher up. Counting only energies below 5 eV, it stays there longest from 2.10 eV, and that stretch ends at 4.36 eV. It stays under 1 from the plasmon up to 0.79 eV, which is a clear window of 0.18 eV.", "At 633 nm, depending on the polarisation, it reflects 6% across c and 4% along c, a contrast of 2 points.", "Between 0.5 and 5 eV, a small sphere of it in water absorbs with its most prominent peak at 0.50 eV, where its cross-section for each volume is 33 μm² per μm³ and ε is −3.3 + 1.1i for the polarisation that absorbs most. The sphere's plasmon needs ε₁ near −3.5 and a small ε₂.", "From 1.47 eV to 1.60 eV, ε₁ is negative for one polarisation and positive for another, and that is the widest of several such stretches. But to count as hyperbolic it has to be larger in size than ε₂ in both, and no such range is 0.05 eV wide. Within that stretch it comes nearest at 1.52 eV, where ε is −0.21 + 3.2i across c and 2.1 + 1.2i along c.", "The remaining notes are on the crystal's structure and ground state.", "The magnetic order is undecided, since a rougher run with opposed spins, which are slight within the atomic spheres, ended near or below parallel spins and wasn't followed up.", "The crystal's carriers and moments are those of holes in its anions' p bands. A functional without exact exchange spreads such holes too far, and so can a hybrid on the same symmetric structure. A real crystal would probably trap them, on single anions or in bonds between two, and not be a magnetic metal."]}, "run_times": {"this_property": ["r²SCAN single point with independent-particle optics (10 atoms, 700 k-points, 175-point k-mesh for the optics, 85 bands, k·p interpolation between the k-points, spin-polarised): 25 s on 16 vCPUs (AMD EPYC)."]}}